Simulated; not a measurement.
{"material": "amorphous In₅₇Zn₄₃ oxide", "family": "amorphous oxide semiconductors", "design": {"base": "In", "second": "Zn", "second_percent": 43, "third": null, "third_percent": 0, "fourth": null, "fourth_percent": 0}, "nominal_atomic_percent": {"In": 24.95, "O": 56.24, "Zn": 18.82}, "method": "One cell of this glass, which learned potentials quenched from the melt and DFT then relaxed. One cell's values scatter about the glass's. Springs kept the hot anions from pairing. So fast a quench leaves more disorder than a real glass has, and the composition may really crystallise or unmix. VASP then calculated the cells in r²SCAN+rVV10 at one k-point, without spin. A cell counts as relaxed if no force is over 0.15 eV/Å. A learned potential proposes how the ions follow a strain or a field, and directions in which it slides are pinned. That can leave one cell's modulus a fifth too high. The moduli are Voigt's averages, an upper bound. Neighbours are counted within 1.32 times the cation's usual distance to its three nearest anions, and their means are over the cations. The mean bond length averages each kind of bond's median. The formation energy is from the elements' crystals and molecules, whose runs had their own cutoff and k-meshes, with no correction. The electrons' responses are plain r²SCAN's. ε∞ is from our DFT code, by perturbation theory on a 3×3×3 mesh, with the cells as VASP had relaxed them. The ions' part of κ is VASP's, with Born charges from a finite field at one k-point. The spectrum is VASP's, of independent electrons on a 3×3×3 mesh, with the empty bands raised by HSE06's shift. Tauc's line is fitted where α is 30,000 to 200,000 per cm, and no gap is given where it ends well below the cells' lowest transitions. The index is at 633 nm, from our DFT code's ε∞, with that spectrum's dispersion.", "check_against_measurements": {"summary": "Against measurements on dense films and bulk glasses of oxides and oxynitrides, this method's mean error, and its root-mean-square error in a change, were: density 1% low and 5% (45 cases); Young's modulus 18% low and 21% (29 cases); index 1% high and 3% (34 cases); dielectric constant κ 3% low and 37% (76 cases); Tauc gap 13% low and 23% (31 cases, and 1 with no value). Over amorphous materials of all sorts, they were 1% high and 2% for 50 bond lengths, and 1% high and 13% for 53 coordination numbers. No formation energy or thermal conductivity was compared. Those cases had ε∞ from VASP's finite field at one k-point, so the index and κ with our DFT code's ε∞ haven't been compared with measurements.", "properties": {"density": {"bar": "met", "least_change_taken_as_resolved": "12%"}, "Young's modulus": {"bar": "missed, with an error in a change of 21% (23% among films), against a bar of 11% and 64% for predicting no change", "least_change_taken_as_resolved": "26%"}, "refractive index": {"bar": "missed, with an error in a change of 4.1% among films, against a bar of 3.5% and 19% for predicting no change", "least_change_taken_as_resolved": "7%"}, "dielectric constant κ": {"bar": "missed, with an error in a change of 37% (45% among films), against a bar of 15% and 90% for predicting no change", "least_change_taken_as_resolved": "57%"}, "mean bond length": {"bar": "missed, with an error in a change of 2.7% among films, against a bar of 2% and 22% for predicting no change", "least_change_taken_as_resolved": "4%"}, "mean coordination number": {"bar": "missed, with an error in a change of 13% (15% among films), against a bar of 10% and 69% for predicting no change", "least_change_taken_as_resolved": "17%"}}}, "atoms_in_the_cell": {"In": 24, "O": 54, "Zn": 18}, "density_g_per_cm3": 6.274, "youngs_modulus_gpa": 97.649, "mean_coordination": 4.857, "mean_bond_length_angstrom": 2.09, "formation_energy_ev_per_atom": -1.645, "static_dielectric_constant": 14.026, "refractive_index": 2.253, "bulk_modulus_gpa": 101.925, "shear_modulus_gpa": 36.427, "electronic_dielectric_constant": 4.6, "hse06_gap_between_levels_at_gamma_ev": 1.661, "failures": [], "structure_from_the_learned_potential": {"cubic_cell_side_angstrom": 10.88, "positions_angstrom": {"In": [[4.155, 8.253, 1.566], [9.122, 8.424, 4.796], [10.315, 1.018, 5.371], [0.439, 6.223, 4.138], [7.189, 9.917, 6.859], [2.409, 2.939, 3.885], [3.799, 5.902, 10.043], [7.039, 4.085, 0.882], [9.915, 9.035, 8.918], [9.597, 3.771, 9.394], [8.617, 6.277, 6.899], [2.103, 9.085, 9.883], [0.527, 1.225, 9.063], [10.55, 8.637, 1.631], [4.292, 0.862, 9.026], [6.061, 4.44, 8.539], [1.626, 9.948, 3.631], [7.683, 1.144, 9.426], [7.474, 0.612, 4.03], [2.192, 0.658, 6.417], [4.745, 1.822, 1.652], [7.48, 10.05, 1.181], [6.078, 8.408, 9.401], [10.13, 1.426, 1.481]], "O": [[5.475, 7.211, 3.161], [8.58, 0.636, 0.351], [5.535, 1.063, 10.641], [3.983, 5.216, 7.992], [9.935, 5.543, 10.361], [2.081, 9.409, 5.752], [0.309, 0.386, 7.145], [10.378, 4.989, 7.749], [9.353, 1.398, 3.463], [9.343, 6.258, 4.833], [1.03, 7.778, 8.679], [4.923, 2.622, 7.976], [0.661, 4.116, 3.862], [2.827, 2.727, 1.667], [2.808, 10.426, 8.44], [7.415, 7.898, 6.013], [4.418, 7.582, 6.24], [7.94, 9.801, 8.879], [8.797, 10.45, 5.424], [5.445, 4.793, 10.468], [0.09, 6.44, 2.057], [3.555, 9.759, 2.868], [1.525, 6.154, 5.923], [4.02, 7.996, 10.089], [8.425, 8.827, 2.709], [5.658, 3.72, 2.335], [0.188, 8.402, 3.842], [0.316, 10.582, 2.043], [5.395, 9.853, 8.108], [6.174, 8.552, 0.673], [2.44, 2.227, 9.254], [2.064, 2.928, 6.29], [6.188, 9.994, 4.898], [9.912, 8.098, 6.988], [9.004, 3.496, 1.89], [3.583, 6.213, 1.424], [4.206, 1.785, 3.763], [0.092, 2.56, 10.782], [7.584, 3.302, 9.903], [9.259, 8.411, 0.004], [4.174, 0.369, 6.133], [0.332, 10.28, 9.965], [7.492, 4.512, 7.099], [1.806, 8.323, 0.935], [9.781, 3.038, 5.647], [7.237, 6.739, 8.865], [6.274, 0.438, 2.362], [6.82, 2.351, 5.057], [1.864, 5.152, 10.324], [7.188, 1.151, 7.39], [7.858, 5.964, 1.259], [1.364, 1.03, 4.424], [9.488, 1.972, 8.46], [3.937, 4.607, 4.512]], "Zn": [[5.552, 1.662, 6.417], [5.405, 3.324, 4.287], [4.589, 5.424, 2.845], [9.738, 5.18, 1.424], [3.508, 5.928, 6.074], [1.687, 6.325, 1.054], [8.169, 2.746, 6.672], [3.866, 9.286, 6.876], [8.375, 6.755, 10.409], [9.599, 3.436, 3.748], [4.57, 10.77, 4.175], [1.043, 8.006, 6.65], [3.123, 3.469, 7.809], [1.968, 3.227, 0.064], [7.162, 7.371, 2.289], [0.552, 5.985, 9.072], [5.745, 7.952, 4.95], [0.504, 4.152, 6.258]]}}, "structure_relaxed_by_dft": {"cubic_cell_side_angstrom": 10.828, "positions_angstrom": {"In": [[4.131, 8.207, 1.576], [9.084, 8.372, 4.772], [10.252, 1.015, 5.358], [0.439, 6.182, 4.106], [7.151, 9.868, 6.829], [2.402, 2.923, 3.876], [3.768, 5.871, 10.003], [6.994, 4.048, 0.877], [9.886, 9.014, 8.848], [9.579, 3.758, 9.378], [8.568, 6.224, 6.852], [2.103, 9.064, 9.865], [0.529, 1.218, 9.02], [10.497, 8.601, 1.623], [4.297, 0.867, 8.939], [6.046, 4.455, 8.497], [1.625, 9.91, 3.608], [7.642, 1.156, 9.376], [7.441, 0.575, 3.989], [2.17, 0.657, 6.406], [4.718, 1.763, 1.658], [7.486, 9.984, 1.119], [6.042, 8.349, 9.36], [10.098, 1.446, 1.489]], "O": [[5.419, 7.167, 3.144], [8.559, 0.667, 0.339], [5.515, 1.058, 10.578], [3.964, 5.217, 7.957], [9.895, 5.546, 10.323], [2.098, 9.368, 5.707], [0.28, 0.319, 7.124], [10.291, 4.978, 7.722], [9.31, 1.383, 3.453], [9.283, 6.192, 4.781], [1.047, 7.77, 8.634], [4.925, 2.644, 7.933], [0.665, 4.098, 3.765], [2.804, 2.664, 1.671], [2.784, 10.379, 8.407], [7.376, 7.846, 5.995], [4.378, 7.543, 6.212], [7.902, 9.747, 8.849], [8.753, 10.38, 5.405], [5.402, 4.755, 10.434], [0.064, 6.438, 2.046], [3.547, 9.768, 2.814], [1.502, 6.093, 5.903], [3.996, 7.962, 10.042], [8.393, 8.792, 2.706], [5.613, 3.68, 2.321], [0.205, 8.354, 3.855], [0.315, 10.541, 2.04], [5.372, 9.806, 8.085], [6.143, 8.499, 0.676], [2.438, 2.211, 9.196], [2.041, 2.913, 6.27], [6.143, 9.934, 4.882], [9.872, 8.033, 6.945], [8.945, 3.467, 1.873], [3.535, 6.173, 1.413], [4.199, 1.775, 3.776], [0.098, 2.563, 10.726], [7.558, 3.311, 9.833], [9.196, 8.4, 0.0], [4.159, 0.399, 6.162], [0.327, 10.237, 9.952], [7.409, 4.492, 6.992], [1.801, 8.284, 0.953], [9.763, 3.039, 5.629], [7.178, 6.662, 8.813], [6.269, 0.416, 2.312], [6.838, 2.336, 5.01], [1.841, 5.112, 10.249], [7.155, 1.138, 7.349], [7.802, 5.928, 1.258], [1.355, 1.033, 4.415], [9.453, 1.976, 8.398], [3.917, 4.576, 4.498]], "Zn": [[5.547, 1.692, 6.364], [5.418, 3.323, 4.273], [4.554, 5.368, 2.806], [9.681, 5.156, 1.429], [3.488, 5.879, 6.046], [1.641, 6.274, 1.03], [8.151, 2.743, 6.655], [3.84, 9.231, 6.882], [8.323, 6.732, 10.364], [9.541, 3.433, 3.738], [4.525, 10.716, 4.199], [1.059, 7.969, 6.608], [3.115, 3.471, 7.773], [1.979, 3.209, 0.067], [7.116, 7.341, 2.284], [0.544, 5.985, 9.008], [5.716, 7.898, 4.924], [0.507, 4.157, 6.257]]}}, "run_times": ["melt and quench on the learned potential PET-MAD-S 1.6, 2 runs (98 atoms): 2,849 to 3,871 s each on 16 vCPUs (AMD EPYC).", "r²SCAN response to a field in our DFT code, 4 runs (96 to 103 atoms): 30 to 36 s each on one H100."]}